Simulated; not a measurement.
{"formula": "Cu3O2(AsO4)", "space_group": "Cmc2_1", "property": "relaxed structure and formation energy", "method": {"name": "r²SCAN", "program": "dft", "known_error": "On oxides and halides in our tests, it missed measured formation enthalpies by 0.07 eV per atom and volumes by 1% on average. Its competing phases and elements may have used any of our builds. Put on one zero, their energies agreed within 0.13 meV per atom in nine of ten, but about one magnetic run in fifty ended in another state."}, "notes": ["A learned potential took the relaxation's first steps, and DFT finished it. No distortion of lower symmetry was looked for, except any that an order of spins or orbitals brings, so the crystal may be unstable against one.", "The hull is built from a list of measured and predicted phases of these elements, in the same method. Most of those were relaxed by a learned potential and then loosely by DFT, which in a few left the potential's cell as it was.", "In our tests the cohesive energies of 22 transition metals missed by 0.4 eV per atom on average, and a compound carries its elements' errors in proportion.", "A label such as Cu1 counts that element's sites, in the structure's order.", "The formation energy is relative to fcc Cu, black As (not its usual form) and O₂ molecules.", "Our list of phases has no other structure of this formula, so none was compared.", "r²SCAN can choose the wrong magnetic order, or give one to a crystal that really has none."], "caution": "Some of these results are doubtful; see the notes after them.", "structure": {"cell": {"a": 8.083, "b": 11.538, "c": 5.214}, "sites": [["Cu", "4a", 0, 0.0077, 0], ["Cu", "8b", 0.1875, 0.3745, 0.1351], ["As", "4a", 0, 0.3009, 0.5831], ["O", "4a", 0, 0.3249, 0.9054], ["O", "4a", 0, 0.421, 0.3827], ["O", "8b", 0.1552, 0.0153, 0.7479], ["O", "8b", 0.17, 0.2328, 0.4738]], "relaxed_in": "r²SCAN", "before_relaxation": {"source": "a calculated one from the Alexandria database", "space_group": "Cmc2_1", "cell": {"a": 8.208, "b": 11.889, "c": 5.31}, "sites": [["Cu", "4a", 0, 0.0065, 0], ["Cu", "8b", 0.1898, 0.3702, 0.1501], ["As", "4a", 0, 0.3014, 0.5936], ["O", "4a", 0, 0.3272, 0.9146], ["O", "4a", 0, 0.4178, 0.3862], ["O", "8b", 0.1548, 0.0193, 0.7479], ["O", "8b", 0.1714, 0.2341, 0.4818]]}}, "values": {"formation_energy_eV_per_atom": -0.864, "energy_above_hull_meV_per_atom": 70, "cohesive_energy_eV_per_atom": 4.02, "band_gap_eV": 0.89, "gap_is_direct": false, "least_direct_gap_eV": 1.08, "density_g_per_cm3": 4.94, "volume_Å3_per_atom": 12.16, "magnetic_order": "antiferromagnetic", "kind_of_order_is_decided_in_this_method": false, "net_moment_μB_per_formula_unit": 0.0, "dimensions_of_bonding": 3, "is_polar": true, "nearest_neighbours_Å": {"As–O": 1.68, "Cu–O": 1.82}, "neighbours": {"Cu1": "4 O at 1.82 Å [CuO₄ square]", "Cu2": "5 O (4 at 1.89 to 2.06 and 1 at 2.41 Å) [distorted CuO₅ trigonal bipyramid; 1 more O at 2.89 Å]", "As": "4 O (2 at 1.68, 1 at 1.70 and 1 at 1.74 Å) [AsO₄ tetrahedron, angles 100 to 118°]", "O1 and O2": "1 As at 1.70 to 1.74 Å and 2 Cu at 2.01 to 2.06 Å", "O3": "3 Cu (2 at 1.82 and 1 at 1.89 Å)", "O4": "1 As at 1.68 Å and 2 Cu at 1.89 and 2.41 Å"}, "shortest_distances_of_other_pairs_Å": {"Cu–Cu": 2.61}, "lowest_mixture_of_other_formulas": [{"formula": "Cu3(AsO4)2", "space_group": "P-1", "share_of_atoms": 0.65, "formation_energy_eV_per_atom": -1.077, "structure_is_from": "the Materials Project"}, {"formula": "Cu3O4", "space_group": "P2_1/c", "share_of_atoms": 0.35, "formation_energy_eV_per_atom": -0.668, "structure_is_by_analogy": true}], "energy_above_that_mixture_meV_per_atom": 70}, "notes_on_the_results": {"notes": ["Through its 4 O, Cu1 shares edges with 2 Cu, and corners with 4 Cu (Cu–O–Cu 110 to 136°). Through its 5 O, Cu2 shares edges with 1 Cu and 1 As, and corners with 4 Cu (Cu–O–Cu 110 to 137°) and 2 As. Through its 4 O, As shares edges with 2 Cu, and corners with 4 Cu.", "The magnetic order is undecided, since the lowest states are too close to rank with confidence.", "The gap depends on the order: in r²SCAN and on the same k-points, another state, with a net moment of 2.0 μB per formula unit, has a gap that is 0.05 eV narrower.", "The band gap is indirect, from Γ to the zone-boundary point k = (0.5, 0.5, 0.5). The least direct gap lies at a point near k = (0.31, 0.54, 0.37). Here k is in the reciprocal axes of the conventional cell.", "Without a U, the gap in r²SCAN of a compound with moments on an open d shell can be several times too narrow."]}, "run_times": {"relaxation_and_ground_state": ["The learned potential PET-MAD, first guess at the structure, which DFT may not use (20 atoms): 14 s on 4 vCPUs (AMD EPYC).", "r²SCAN single point, 4 runs (20 atoms): from 18 s (80 k-points, light settings) to 30 s (80 k-points, spin-polarised, light settings) on 4 vCPUs (AMD EPYC), summing to 99 s.", "r²SCAN single point, 16 runs (spin-polarised): from 12 s (20 atoms, 80 k-points, light settings) to 35 s (20 atoms, 192 k-points) on 16 vCPUs (AMD EPYC), summing to 6.2 min.", "r²SCAN relaxation (20 atoms, 80 k-points, spin-polarised, 7 steps): 28 s on 16 vCPUs (AMD EPYC).", "r²SCAN single point with band energies, 2 runs (20 atoms, 192 k-points, spin-polarised): 53 s (bands at 78 k-points) and 65 s (bands at 180 k-points) on 16 vCPUs (AMD EPYC).", "Together these used 2.4 vCPU-hours."]}}